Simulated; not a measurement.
{"formula": "Cs2RhCl2F4", "space_group": "I4/mmm", "property": "magnetocrystalline anisotropy and orbital moments", "method": {"name": "r²SCAN with spin–orbit coupling", "program": "dft", "known_error": "Our tests hardly cover such a crystal, and so don't give its error."}, "notes": ["These values belong to the calculated collinear order, which may well not be the real one, and another order would have others.", "With 4d and 5d ions we have set three insulators against measurements, whose sizes are uncertain by a factor of two or three. For SrRu₂O₆ and NaOsO₃ r²SCAN gave the measured easy axis, but a smaller size, by up to about five times, or fifteen with canting left out. For (NH₄)₂ReF₆, with rubidium standing in for its ammonium, it gave about twice the size that a powder's susceptibility suggests, and the other sign.", "The finest k-mesh has 216 points, with a smearing of 0.05 eV.", "The anisotropy is for 0 K, and includes the dipolar energy.", "The remaining notes are on the crystal's structure and ground state.", "r²SCAN can choose the wrong magnetic order, or give one to a crystal that really has none."], "caution": "Some of these results are doubtful; see the notes after them.", "values": {"spin_magnetisation_T": 0.06}, "structure": {"cell": {"a": 7.018, "c": 8.477}, "sites": [["Cs", "4d", 0, 0.5, 0.25], ["Rh", "2a", 0, 0, 0], ["Cl", "4e", 0, 0, 0.276], ["F", "8h", 0.1927, 0.1927, 0]], "relaxed_in": "r²SCAN", "starting_structure": "a calculated one from the Alexandria database"}, "ground_state": {"method": "r²SCAN", "program": "dft", "energy_above_hull_meV_per_atom": 7, "magnetic_order": "ferromagnetic", "kind_of_order_is_decided_in_this_method": false}, "notes_on_the_results": {"notes": ["These values may be far off, even in sign, since it is an insulator whose Rh has 3 of one spin's d orbitals, and 2 of the other's, over 80% full.", "The anisotropy is from self-consistent runs with spin–orbit coupling, since second variation fails for it. In r²SCAN, without the coupling, the spin moments within atomic spheres are Rh 0.60, F 0.06 μB. Without spin–orbit coupling, and on a rough k-mesh, the gap is about 0.5 eV. With the coupling, the narrowest in the self-consistent runs is 0.41 eV.", "The spins come out lying in the plane at right angles to c. Along c they cost 2.14 meV per magnetic atom more, so K = −1.64 MJ/m³.", "No orbital moments are given, since they come from second variation, which fails for this crystal.", "The anisotropy field 2|K|/M would be 73.8 T, but no field, magnetic hardness or energy product is given as a value where μ₀M is under 0.2 T.", "The remaining notes are on the crystal's structure and ground state.", "The magnetic order is undecided, since the lowest states are too close to rank with confidence.", "The gap depends on the order: in r²SCAN and on the same k-points, another state, with opposed spins and no net moment, has a gap that is 0.09 eV wider.", "Without a U, the gap in r²SCAN of a compound with moments on an open d shell can be several times too narrow.", "The ground state leaves out spin–orbit coupling, which is strong on Rh, and can change or remove the moments, and with them the order and any gap."]}, "run_times": {"this_property": ["r²SCAN single point with force-theorem magnetic anisotropy, stopped by an error (9 atoms, 4×4×4 k-mesh, spin-polarised): 12 s on 16 vCPUs (Intel Xeon).", "r²SCAN single point (9 atoms, 4×4×4 k-mesh, spin-polarised): 22 s on 4 vCPUs (Intel Xeon).", "pymatgen, Ewald sums of magnetic dipoles: 1 s on 4 vCPUs (Intel Xeon).", "r²SCAN+SOC single point, 3 runs (9 atoms, 4×4×4 k-mesh): 86 s to 1.7 min each on 4 vCPUs (Intel Xeon), summing to 4.6 min.", "r²SCAN+SOC single point, 3 runs (9 atoms, 6×6×6 k-mesh): 44 to 75 s each on 16 vCPUs (Intel Xeon), summing to 2.9 min.", "Together these used 70 vCPU-minutes."]}}